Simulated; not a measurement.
{"series": "Capture at the (-1/-2) level of Ca_Ga in wurtzite GaN, alone and with a neighbouring defect", "what_changes": "the neighbour", "about": "These values are gathered from the members' own records, and the series may have further members that aren't given here. A pair of members is compared in the methods that have both. The methods disagree on it if two put it in opposite orders, each by more than any stated margin, and it's otherwise too close to tell if one is within that margin. Signs are counted likewise. A percentage is null where the mean size is within the margin. Agreement between methods doesn't show that they're right.", "quantities": [{"quantity": "the level above the valence band, in eV", "methods_and_checks": ["DFT, in supercells of 120 to 224 sites, with the screened hybrid HSE06, r²SCAN with 1/ε∞ of exact exchange (DD-r²SCAN), the middle-range hybrid HISS and plain r²SCAN. Each has its own band edges and its own curves, along the line between the two charges' minima. A small v is a vacancy. HSE06's levels passed their lab check, missing 55 measured ones, mostly in Si, Ge and GaN, by 0.13 eV on average (10% of the gap), while HISS's and r²SCAN's failed it. HSE06's differences within a host missed by 0.14 eV, nearly their own mean size, its only three in oxides were about 0.4 eV too shallow, and no gate oxide or silicon nitride was checked."], "members": [{"member": "Ca_Ga–Li_Ga", "note": "-1 is never the stable charge. Its own record has further notes.", "HSE06": 1.0, "DD-r²SCAN": 1.29, "HISS": 1.42, "r²SCAN": 0.58}, {"member": "Be_Ga–Ca_Ga", "note": "Its own record has further notes.", "DD-r²SCAN": 1.7, "HISS": 1.8, "r²SCAN": 0.95}, {"member": "Ca_Ga–F_i", "note": "Its own record has further notes.", "HSE06": 1.35, "DD-r²SCAN": 1.63, "HISS": 1.75, "r²SCAN": 0.89}, {"member": "Ca_Ga–Mg_Ga", "note": "Its own record has further notes.", "HSE06": 1.27, "DD-r²SCAN": 1.57, "HISS": 1.69}, {"member": "Ca_Ga–Ca_Ga", "note": "Its own record has further notes.", "HSE06": 1.24, "DD-r²SCAN": 1.55, "HISS": 1.68, "r²SCAN": 0.77}, {"member": "Ca_Ga–Mn_Ga", "note": "Its own record has further notes.", "HSE06": 2.44, "DD-r²SCAN": 2.59, "HISS": 2.54, "r²SCAN": 2.22}, {"member": "Ca_Ga–Zn_Ga", "note": "Its own record has further notes.", "HSE06": 1.37, "DD-r²SCAN": 1.67, "HISS": 1.77, "r²SCAN": 0.98}, {"member": "Ca_Ga–Cd_Ga", "note": "Its own record has further notes.", "HSE06": 1.33, "DD-r²SCAN": 1.63, "HISS": 1.72, "r²SCAN": 0.93}]}, {"quantity": "the mean of the two charges' relaxation energies, in eV", "methods_and_checks": ["DFT, in supercells of 120 to 224 sites, with the screened hybrid HSE06, r²SCAN with 1/ε∞ of exact exchange (DD-r²SCAN), the middle-range hybrid HISS and plain r²SCAN. Each has its own band edges and its own curves, along the line between the two charges' minima. A small v is a vacancy. These missed their lab check: 20 in HSE06, mostly in GaN, were too large by 0.17 eV on average (53% of their mean), as an offset and not a factor, though changes within a host were good to 28%."], "members": [{"member": "Ca_Ga–Li_Ga", "note": "-1 is never the stable charge. Its own record has further notes. HSE06's and DD-r²SCAN's rest on an extended curve.", "DD-r²SCAN": 0.71, "HISS": 0.84, "r²SCAN": 0.23}, {"member": "Be_Ga–Ca_Ga", "note": "Its own record has further notes.", "DD-r²SCAN": 0.69, "HISS": 0.77, "r²SCAN": 0.51}, {"member": "Ca_Ga–F_i", "note": "Its own record has further notes.", "HISS": 0.88, "r²SCAN": 0.53}, {"member": "Ca_Ga–Mg_Ga", "note": "Its own record has further notes. r²SCAN's rests on an extended curve.", "HISS": 0.73}, {"member": "Ca_Ga–Ca_Ga", "note": "Its own record has further notes. r²SCAN's rests on an extended curve.", "HISS": 0.67}, {"member": "Ca_Ga–Mn_Ga", "note": "Its own record has further notes.", "HSE06": 0.73, "DD-r²SCAN": 0.73}, {"member": "Ca_Ga–Zn_Ga", "note": "Its own record has further notes.", "HSE06": 0.56, "HISS": 0.68}, {"member": "Ca_Ga–Cd_Ga", "note": "Its own record has further notes.", "HSE06": 0.53, "DD-r²SCAN": 0.57, "HISS": 0.65, "r²SCAN": 0.38}]}, {"quantity": "the classical barrier to capturing an electron, in eV, where the level is in the gap and the curves give one under 2.5", "methods_and_checks": ["DFT, in supercells of 120 to 224 sites, with the screened hybrid HSE06, r²SCAN with 1/ε∞ of exact exchange (DD-r²SCAN), the middle-range hybrid HISS and plain r²SCAN. Each has its own band edges and its own curves, along the line between the two charges' minima. A small v is a vacancy. These missed their lab check: half of 16 in HSE06 were 0.12 to 2.3 eV where the measured activation energy is under 0.09, so a high one doesn't show that the real capture is slow."], "members": [{"member": "Ca_Ga–Li_Ga", "note": "-1 is never the stable charge. Its own record has further notes. HSE06's, DD-r²SCAN's, HISS's and r²SCAN's rest on an extended curve."}, {"member": "Be_Ga–Ca_Ga", "note": "Its own record has further notes."}, {"member": "Ca_Ga–F_i", "note": "Its own record has further notes."}, {"member": "Ca_Ga–Mg_Ga", "note": "Its own record has further notes."}, {"member": "Ca_Ga–Ca_Ga", "note": "Its own record has further notes."}, {"member": "Ca_Ga–Mn_Ga", "note": "Its own record has further notes.", "HSE06": 0.0, "DD-r²SCAN": 0.04}, {"member": "Ca_Ga–Zn_Ga", "note": "Its own record has further notes."}, {"member": "Ca_Ga–Cd_Ga", "note": "Its own record has further notes."}]}, {"quantity": "the classical barrier to capturing a hole, in eV, where the level is in the gap and the curves give one under 2.5", "methods_and_checks": ["DFT, in supercells of 120 to 224 sites, with the screened hybrid HSE06, r²SCAN with 1/ε∞ of exact exchange (DD-r²SCAN), the middle-range hybrid HISS and plain r²SCAN. Each has its own band edges and its own curves, along the line between the two charges' minima. A small v is a vacancy. These missed their lab check: half of 16 in HSE06 were 0.12 to 2.3 eV where the measured activation energy is under 0.09, so a high one doesn't show that the real capture is slow."], "members": [{"member": "Ca_Ga–Li_Ga", "note": "-1 is never the stable charge. Its own record has further notes. HSE06's, DD-r²SCAN's, HISS's and r²SCAN's rest on an extended curve."}, {"member": "Be_Ga–Ca_Ga", "note": "Its own record has further notes. HSE06's, DD-r²SCAN's, HISS's and r²SCAN's rest on an extended curve."}, {"member": "Ca_Ga–F_i", "note": "Its own record has further notes. HSE06's is 0.1 to 0.6, by where the extension begins. HISS's rests on an extended curve. In HSE06 the range of the hole's barrier includes an extension from a point at which two orbitals seem to mix, which tends to be too high."}, {"member": "Ca_Ga–Mg_Ga", "note": "Its own record has further notes. HSE06's, DD-r²SCAN's, HISS's and r²SCAN's rest on an extended curve."}, {"member": "Ca_Ga–Ca_Ga", "note": "Its own record has further notes. HSE06's, DD-r²SCAN's, HISS's and r²SCAN's rest on an extended curve."}, {"member": "Ca_Ga–Mn_Ga", "note": "Its own record has further notes. HSE06's, DD-r²SCAN's and r²SCAN's rest on an extended curve."}, {"member": "Ca_Ga–Zn_Ga", "note": "Its own record has further notes. HSE06's is 0.4 to 0.6, by where the extension begins. HISS's and r²SCAN's rest on an extended curve. In HSE06 the range of the hole's barrier includes an extension from a point at which two orbitals seem to mix, which tends to be too high."}, {"member": "Ca_Ga–Cd_Ga", "note": "Its own record has further notes. HSE06's, DD-r²SCAN's, HISS's and r²SCAN's rest on an extended curve."}]}]}